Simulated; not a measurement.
{"formula": "AlCrS3", "space_group": "Cmc2_1", "property": "piezoelectric response", "method": {"name": "r²SCAN+rVV10, from the Berry phases and stresses of strained cells, the Born charges and the vibrations at Γ, at 0 K, with those charges from Berry phases, and with the electronic permittivity in PBEsol+U (U = 2.8 eV on Cr), in its magnetic order", "program": "dft", "known_error": "In our tests of r²SCAN on three crystals like wurtzite, d₃₃ was 2 to 20% from the measured one, and a soft crystal's coefficients, or those whose electrons' and atoms' parts largely cancel, can be much further off; none of those tests was on a magnet."}, "notes": ["The coefficients are the independent ones of one domain, in Voigt's notation, with x along a and y in the plane of a and b. e is for a held strain, and d for a free crystal. Both change sign in the inverted crystal.", "The remaining notes are on the crystal's structure and ground state.", "Without a U, the gap in r²SCAN+rVV10 of a compound with moments on an open d shell can be several times too narrow.", "r²SCAN+rVV10 can choose the wrong magnetic order, or give one to a crystal that really has none."], "caution": "Some of these results are doubtful; see the notes after them.", "structure": {"cell": {"a": 3.596, "b": 18.402, "c": 5.832}, "sites": [["Al", "4a", 0, 0.1182, 0], ["Cr", "4a", 0, 0.3282, 0.0683], ["S", "4a", 0, 0.1111, 0.3778], ["S", "4a", 0, 0.2253, 0.8021], ["S", "4a", 0, 0.4324, 0.3334]], "relaxed_in": "r²SCAN+rVV10", "starting_structure": "a calculated one from the Alexandria database"}, "values": {"largest_longitudinal_e_C_per_m2": 0.11, "largest_longitudinal_d_pC_per_N": null, "largest_shear_d_pC_per_N": null, "size_of_hydrostatic_d_pC_per_N": 0.7, "largest_longitudinal_g_mV_m_per_N": null, "largest_thickness_coupling_k2_percent": 0.2, "largest_shear_thickness_coupling_k2_percent": null, "largest_clamped_film_e31f_C_per_m2": 0.23, "largest_harvesting_figure_GPa": 0.8, "e_C_per_m2": {"e15": -0.16, "e24": -0.1, "e31": 0.0, "e32": -0.05, "e33": 0.11}, "d_pC_per_N": null, "elastic_constants_GPa": {"C11": 142, "C12": 18.9, "C13": 43.1, "C22": 45.4, "C23": 13.4, "C33": 161, "C44": 8.2, "C55": 47.6, "C66": 15.5}}, "ground_state": {"method": "r²SCAN+rVV10", "program": "dft", "energy_above_hull_meV_per_atom": 13, "magnetic_order": "ferromagnetic"}, "notes_on_the_results": {"notes": ["Those differ slightly, which adds to the error of any difference between the runs, and can by itself fail a check.", "Perturbation theory here doesn't take r²SCAN with spin, so the electronic permittivity, on which k² and g rest in part, is PBEsol+U's. HSE06 gave no electronic permittivity. The response to a field didn't converge with the k-points of our usual mesh, and no finer one was run. So PBEsol stood in for HSE06, with a U of 2.8 eV on Cr. In our tests PBEsol+U's value was 8 to 34% above HSE06's in seven magnets, and 81% in one with a narrow gap, so it doesn't compare well with another crystal's in HSE06.", "Strain coefficients, for a free crystal, as calculated but too unsure to count: d₁₅ = −3.4, d₂₄ = −11.7, d₃₁ = −0.1, d₃₂ = −1.4 and d₃₃ = 0.8 pC/N.", "The longitudinal e is largest in size along c, at +0.11 C/m². Of that, −0.35 comes from the electrons with the atoms held, and +0.46 from the atoms' shifts, to which the vibration at 508 cm⁻¹ (60% Al and 40% S, by kinetic energy) gives +0.40.", "A plate's most nearly longitudinal thickness vibration has a coupling k² of up to 0.2%, with the plate's normal along (x, y, z) = (0.00, 0.91, 0.41). Along it, the static permittivity with the cell held is 8.0, and the stiffness against stretching is 44 GPa. A shear thickness vibration's k² is too unsure to count as a result, since a small error in the forces would change it by more than a quarter.", "In a film that its substrate holds in the plane, the transverse coefficient e₃₁,f, which is the charge on its faces for a stretch in the plane, is up to 0.23 C/m² in size, with the film's normal along (x, y, z) = (0.00, 0.97, 0.23). With that normal, e₃₁,f is +0.23 C/m² for a stretch along (x, y, z) = (0.00, −0.23, 0.97), against +0.05 for one across that. Of the +0.23, −0.26 comes from the electrons with the atoms held, and +0.49 from the atoms' shifts, to which the vibration at 428 cm⁻¹ (50% S and 45% Al, by kinetic energy) gives +0.45. The harvesting figure e₃₁,f²/ε is up to 0.80 GPa, with the normal along (x, y, z) = (0.00, 0.97, 0.22), where the film's relative permittivity is 7.5.", "The strain coefficients d are too unsure to count one by one, since together they would change by more than a quarter with C₁₁, C₂₂, … C₆₆ each 1 GPa stiffer and the vibrations stiffer by their likely error. Most of that change comes from the vibrations, the lowest of which is at 83 cm⁻¹. So stiffened, the largest longitudinal d would be 3.5 pC/N, a plate's largest voltage coefficient g would be 46.4 mV m/N and the largest shear coefficient would be 8.2 pC/N. The hydrostatic coefficient, which is the polarisation that an equal pressure on all sides gives, is less sensitive, and is 0.7 pC/N in size. For a field along the polar axis, in whichever sense gives the larger result, the least of the three principal strain coefficients is −0.8 pC/N. That is no further from zero than its error of 0.8 pC/N, so its sign isn't settled.", "Those oversensitive figures came out as follows: the shear k² 1.7%, the largest longitudinal d 4.9 pC/N, a plate's largest g 63.9 mV m/N and the largest shear coefficient 11.7 pC/N.", "The electrons' and the atoms' parts largely cancel, so e and the figures that follow from it are rough.", "For comparison, the crystal was relaxed again and calculated wholly in PBEsol, with a U of 2.8 eV on Cr, without dispersion forces. Its volume there is 0.7% larger. Its gap on the k-mesh is then 1.00 eV. That gives a largest longitudinal e of 0.14 C/m² and d of 12.5 pC/N, though a small error in the forces would change that d by more than a quarter. That relaxation, and any run in PBEsol with phonons or Berry phases, count in this record's times, but not in its values.", "The remaining notes are on the crystal's structure and ground state.", "The crystal lies 13 meV per atom above another structure of this formula, one built by analogy with a form of GaCrSe₃, in space group Pnma."]}, "run_times": {"this_property": ["r²SCAN+rVV10 finite-difference Γ-point phonons with their ground state (10 atoms, 135 k-points, spin-polarised): 2.5 min on 16 vCPUs (Intel Xeon).", "r²SCAN+rVV10 single point with Berry-phase polarisation, 28 runs (10 atoms, spin-polarised): from 8 s to 50 s (both of those: 320 k-points) on 16 vCPUs, summing to 9.3 min.", "HSE06 single point (10 atoms, 20 k-points, spin-polarised): 12 s on 16 vCPUs (Intel Xeon).", "HSE06 DFPT permittivity and Born charges with their ground state (10 atoms, 20 k-points, spin-polarised): 11 min on 16 vCPUs (Intel Xeon).", "PBEsol+U single point, 2 runs (10 atoms, spin-polarised): 13 s (60 k-points) and 34 s (240 k-points) on 4 vCPUs.", "PBEsol+U single point with band energies, 2 runs (10 atoms, 240 k-points, spin-polarised): 14 s (bands at 63 k-points) and 24 s (bands at 135 k-points) on 16 vCPUs.", "PBEsol+U single point with band energies, 3 runs (10 atoms, 240 k-points, spin-polarised): from 31 s to 34 s (both of those: bands at 26 k-points) on 4 vCPUs, summing to 99 s.", "PBEsol+U DFPT permittivity and Born charges with their ground state (10 atoms, 20 k-points, spin-polarised): 34 s on 4 vCPUs (AMD EPYC).", "PBEsol+U DFPT permittivity and Born charges with their ground state (10 atoms, 120 k-points, further k-points of its own for the field's response, spin-polarised): 29 s on 16 vCPUs (Intel Xeon).", "PBEsol+U relaxation, 2 runs (10 atoms, spin-polarised): 12 s (240 k-points, 2 steps) and 14 s (135 k-points, 8 steps) on 16 vCPUs (AMD EPYC).", "PBEsol+U DFPT Γ-point phonons, permittivity and Born charges with their ground state (10 atoms, 120 k-points, further k-points of its own for the field's response, spin-polarised): 58 s on 16 vCPUs (Intel Xeon).", "PBEsol+U single point with Berry-phase polarisation, 7 runs (10 atoms, 486 k-points, spin-polarised): 12 to 27 s each on 16 vCPUs, summing to 2.1 min.", "Together these used 7.6 vCPU-hours."]}}